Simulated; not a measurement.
{"formula": "Pb5CdTe6", "space_group": "C2/m", "property": "Bader charges", "method": {"name": "r²SCAN+rVV10, with Bader's analysis of the density", "program": "our DFT code", "known_error": "In our tests on over 100 crystals, our DFT code's and VASP's mean charges of an element differed by 0.01 e in the median, and by about 0.3 e at most, in perchlorates, where our DFT code's match a calculation with all the electrons."}, "notes": ["A Bader charge is not an oxidation state: in a salt it's usually smaller, and in an alloy it also counts how the atoms share the space.", "Our own script averages the atoms' charges, and gives any maximum of the density on a bond between two like atoms of a non-metal or metalloid to those atoms.", "The values leave out spin–orbit coupling.", "The remaining notes are on the crystal's structure and ground state.", "The ground state's two gaps alone don't show whether spin–orbit coupling has inverted the bands.", "Without spin–orbit coupling, the gap in r²SCAN+rVV10 of a compound of Pb, Bi or Po can be far wider than the real one, as it is in PbTe and Bi₂Te₃.", "With spin–orbit coupling a gap in r²SCAN+rVV10 is usually too narrow, unless the bands are inverted, so it needn't be nearer the real one than the gap without."], "values": {"mean_charges_e": {"Pb": 0.76, "Cd": 0.7, "Te": -0.75}, "mean_basin_volumes_Å3": {"Pb": 27.5, "Cd": 21.0, "Te": 39.7}}, "structure": {"cell": {"a": 7.866, "b": 13.584, "c": 7.873, "beta": 109.5}, "sites": [["Pb", "2a", 0, 0, 0], ["Pb", "4g", 0, 0.3307, 0], ["Pb", "4h", 0, 0.1659, 0.5], ["Cd", "2d", 0, 0.5, 0.5], ["Te", "4i", 0.2616, 0, 0.7463], ["Te", "8j", 0.2393, 0.3402, 0.74]], "relaxed_in": "r²SCAN+rVV10", "starting_structure": "a calculated one from the Alexandria database"}, "ground_state": {"method": "r²SCAN+rVV10", "program": "our DFT code", "energy_above_hull_meV_per_atom": 27, "magnetic_order": "none"}, "run_times": {"this_property": ["Our DFT code, r²SCAN+rVV10 single point with Bader charges (12 atoms, 96 k-points): 21 s on 16 vCPUs (Intel Xeon)."]}}